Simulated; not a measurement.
{"fragment": "NCCHO", "formula": "C2HNO", "face": "Cu(111)", "about": "Part of a network of reactions for the thermal atomic layer deposition of Cu on itself. The slab was cut from the crystal at rev-vdW-DF2's lattice (a = 3.608 Å), and is 6.2 Å thick, with its lowest 50% of atoms held. In rev-vdW-DF2's tests of this slab with Cl, CO and an adatom, a finer k-mesh than the energies' moved an energy of adsorption by up to 0.02 eV (1.4%), a wider cell (where the site was the same) by 0.03 eV (2.2%), and more held layers by 0.04 eV (3.0%), where the percentages are of those energies' mean size.", "method": "Plane-wave PAW DFT. rev-vdW-DF2 made the structures and vibrations, from starts that learned potentials proposed, and r²SCAN+rVV10, optB88-vdW and RPBE are single points on those structures. optB88-vdW is close kin to rev-vdW-DF2, so their agreement shows little, and RPBE has no dispersion, so it binds large fragments too weakly. A star marks what is adsorbed. Each fragment is alone in its cell on a clean face, where a film that grows is crowded and rough. Energies are electronic, with no zero-point energy unless they say so. The slab is Cu64, with its lowest 32 atoms held, in a cell of 0.90 nm² by 22.5 Å, with a dipole correction. Its k-mesh is 2×2 shifted for structures and 4×4 shifted for energies, which are extrapolated from a Gaussian smearing of 0.2 eV. Each energy had a search for lower electronic states. rev-vdW-DF2's also tested for a magnet, and the other methods have spin only where it found one. Free molecules and solids were relaxed in rev-vdW-DF2 too, in cells and meshes of their own, and each method has one cutoff for them and the slab. Atoms count as bonded within 1.22 times the sum of their covalent radii plus 0.1 Å, and hollows of different stacking aren't told apart. Wavenumbers are with the slab held still, so by the reduced mass the stretch of a bond to one of its atoms is too low, by up to about half where that atom is much the lighter.", "search": "The learned potential PET-MAD relaxed 112 starts, which were made by docking it at random sites. It then tried 64 changes to the lowest. Another learned potential relaxed 144 more starts. DFT relaxed 5 of the proposed structures.", "known_errors": ["Against 9 binding energies of H, O and small molecules on Ru, Rh and Ir, derived from measurements, the mean absolute error was 0.33 eV (29% of the mean size) in rev-vdW-DF2, 0.49 (43%) in r²SCAN+rVV10, 0.33 (29%) in optB88-vdW and 0.29 (25%) in RPBE. In rev-vdW-DF2, all of them were too strong. RPBE's error is mostly that of NH₃ and two alkanes, which it binds too weakly or not at all. In rev-vdW-DF2, 7 differences between them of over 0.2 eV (0.61 on average) were 25% off, and 100% had the right sign. So rev-vdW-DF2 missed our pass mark (0.2 eV and 25%, with differences under 50% off and 85% right in sign). Trends between faces are barely tested. No measured case had a halogen, a precursor or a large ligand, or was on Mo or a compound.", "A random 75 early fragments were searched again, about three times as hard and from another seed. In rev-vdW-DF2 that found a state over 0.1 eV lower (3% of a mean formation energy) in 6 of them, by at most 0.8 eV. The larger ones among them had had about 50 to 65 starts on PET-MAD, where later ones have 112."], "first_starts_that_became_something_else_on_PET-MAD": {"CNCHO*": 1}, "adsorption_energy_eV": {"reaction": "NCCHO(g) → NCCHO*", "rev-vdW-DF2": -0.72, "r²SCAN+rVV10": -1.13, "optB88-vdW": -0.69, "RPBE": 0.27, "range": "1.40 eV, 199% of their mean size (0.44 eV without RPBE)", "signs": "differ, but only by RPBE's"}, "formation_energy_eV": {"reaction": "NH3(g) + 2 CH4(g) + H2O(g) → NCCHO* + 6 H2(g)", "rev-vdW-DF2": 5.11, "r²SCAN+rVV10": 5.4, "optB88-vdW": 4.96, "RPBE": 6.2, "range": "1.24 eV, 23% of their mean size (0.44 eV without RPBE)", "signs": "agree"}, "desorption": {"about": "Whole, by detailed balance with an ideal gas, assuming that every collision sticks with no barrier, on 15 sites a nm². It may react sooner. The adsorbate's atoms vibrate harmonically on a rigid slab, with imaginary modes and those under 50 cm⁻¹ raised to that, which understates the entropy of what is loosely bound.", "°C": [200, 300, 400], "rev-vdW-DF2_zero_point_change_on_adsorbing_eV": 0.0, "free_energy_of_adsorption_at_10_Pa_eV": {"rev-vdW-DF2": [0.54, 0.8, 1.05], "r²SCAN+rVV10": [0.14, 0.39, 0.65], "optB88-vdW": [0.58, 0.83, 1.09]}, "log10_rate_constant_per_s": {"rev-vdW-DF2": [9.8, 11.0, 11.8], "r²SCAN+rVV10": [5.5, 7.5, 8.8], "optB88-vdW": [10.2, 11.3, 12.1], "range": [4.7, 3.8, 3.3]}, "unbound_at_this_structure_or_too_weakly_bound_for_a_rate_in": ["RPBE"]}, "in_rev-vdW-DF2": {"bonded": "N to 2 Cu; C to 2 Cu", "bonds_to_the_slab_Å": {"N1–Cu(s)": [1.95, 2.33], "C2–Cu(s)": [2.02, 2.16]}, "own_bonds_Å": {"N1–C2": 1.26, "C2–C3": 1.47, "C3–H4": 1.11, "C3–O5": 1.23}, "bader_charge_e": -0.69, "bader_charges_e": {"N1": -1.05, "C2": 0.42, "C3": 0.94, "H4": 0.08, "O5": -1.08}, "work_function_eV": {"clean": 5.02, "with_it": 4.67}, "d_band_centre_of_the_bonded_atoms_when_clean_eV": -2.44, "largest_move_of_a_slab_atom_Å": 0.15, "wavenumbers_cm-1": "69 91 112 121 155 219 283 431 593 887 913 1288 1485 1588 2911", "poses_and_their_eV_above_it_on_the_structures_mesh": [["N to 2 Cu; C to 2 Cu", 0.0], ["N to 1 Cu; C to 1 Cu; O to 2 Cu", 0.04], ["N to 3 Cu; C to 3 Cu", 0.07], ["N to 2 Cu; C to 1 Cu (×2); O to 2 Cu", 0.11]], "structure_Å": "N1 0.00 0.00 1.72; C2 0.43 -1.19 1.65; C3 0.48 -2.25 2.66; H4 0.63 -1.94 3.72; O5 0.39 -3.44 2.35; Cu(s) -1.00 -1.25 0.03; Cu(s) 0.28 1.06 0.11; Cu(s) 1.61 -1.29 0.01"}, "run_times": ["a search for a fragment's poses with the learned potential PET-MAD (69 atoms): 651 s on 16 vCPUs (Intel Xeon).", "relaxations with a learned potential, and not DFT (69 atoms): 27 s on one shared H100.", "rev-vdW-DF2 relaxation of a slab, 6 runs (64 to 69 atoms): 33 to 346 s each on 16 vCPUs (AMD EPYC, Intel Xeon).", "rev-vdW-DF2 single point on a slab, with a search for lower electronic states, 4 runs (64 to 69 atoms): 61 to 570 s each on 16 vCPUs (AMD EPYC, Intel Xeon).", "r²SCAN+rVV10 single point on a slab, with a search for lower electronic states, 2 runs (64 to 69 atoms): 156 to 241 s each on 16 vCPUs (AMD EPYC, Intel Xeon).", "optB88-vdW single point on a slab, with a search for lower electronic states, 2 runs (64 to 69 atoms): 51 to 64 s each on 16 vCPUs (AMD EPYC).", "RPBE single point on a slab, with a search for lower electronic states, 2 runs (64 to 69 atoms): 42 to 96 s each on 16 vCPUs (AMD EPYC, Intel Xeon).", "rev-vdW-DF2 force constants of an adsorbate by finite differences in the DFT code (69 atoms): 342 s on 16 vCPUs (AMD EPYC)."]}